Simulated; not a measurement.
{"formula": "FeCoP2", "space_group": "Pmc2_1", "property": "magnetic moments under pressure", "method": {"name": "r²SCAN, from cells of slightly less and more volume with the shape and atoms relaxed, at 0 K", "program": "dft", "known_error": "In our tests of r²SCAN on three strongly magnetic metals, the net moment's fall with pressure was within 12% of the measured one in two of them, but three times too small in YFe₂, and in 29 crystals whose d ln m/d ln V was 1 or more, another meta-GGA found no magnetic order in half, and typically differed by a factor of two in the rest."}, "notes": ["The remaining notes are on the crystal's structure and ground state.", "r²SCAN puts the magnetic metals Cr, Fe and Co too low in energy beside many of their compounds, so one that has been made can seem unstable, most of all where that element is among its competing phases.", "r²SCAN can give a metal moments that are too large, or that the real one lacks, and can choose the wrong order."], "caution": "The crystal's structure or ground state is in some doubt; see the notes after the results.", "values": {"log_moment_slope_with_log_volume": 5.91, "hydrostatic_bulk_modulus_GPa": 206}, "structure": {"cell": {"a": 3.208, "b": 5.579, "c": 5.011}, "sites": [["Fe", "2a", 0, 0.0515, 0], ["Co", "2b", 0.5, 0.4535, -0.0031], ["P", "2a", 0, 0.3249, 0.3113], ["P", "2b", 0.5, 0.1701, 0.6923]], "relaxed_in": "r²SCAN", "starting_structure": "a calculated one from the Open Quantum Materials Database"}, "ground_state": {"method": "r²SCAN", "program": "dft", "energy_above_hull_meV_per_atom": 4, "magnetic_order": "ferromagnetic", "kind_of_order_is_decided_in_this_method": false}, "notes_on_the_results": {"notes": ["With 2% less and more volume (steps of 0.02 in ln V), and the shape and atoms relaxed, in the same magnetic order, the pressure changes by +4.33 and −3.89 GPa, which is a bulk modulus of 206 GPa. Each 1% of volume changes a by 0.39%, b by 0.31% and c by 0.30%.", "The integral of the spin density's size, which is 0.17 μB per atom, changes by −10.69% when squeezed and by +12.97% when stretched, so d ln m/d ln V is 5.91. The net moment changes by 0.000 and −0.001 μB per formula unit.", "The remaining notes are on the crystal's structure and ground state.", "The magnetic order is undecided, since the lowest states are too close to rank with confidence.", "In its magnetic order, a distortion strains the crystal by up to 0.3% and shifts atoms by up to 0.03 Å, which is averaged out in the structure that is given."]}, "run_times": {"this_property": ["r²SCAN relaxation in a fixed cell, 9 runs (8 atoms, 924 k-points, spin-polarised): from 26 s (1 step) to 1.8 min (5 steps) on 16 vCPUs, summing to 9.3 min."]}}